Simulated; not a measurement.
{"formula": "Ba2Cu7Al12", "space_group": "P-6", "property": "relaxed structure and formation energy", "method": {"name": "r²SCAN", "program": "dft", "known_error": "On alloys and other crystals with few anions or none in our tests, it missed measured formation enthalpies by 0.05 eV per atom and volumes by 1.5% on average. Its competing phases and elements may have used any of our builds. Put on one zero, their energies agreed within 0.13 meV per atom in nine of ten, but about one magnetic run in fifty ended in another state."}, "notes": ["A learned potential took the relaxation's first steps, and DFT finished it. No distortion of lower symmetry was looked for, except any that an order of spins or orbitals brings, so the crystal may be unstable against one.", "The hull is built from a list of measured and predicted phases of these elements, in the same method. Most of those were relaxed by a learned potential and then loosely by DFT, which in a few left the potential's cell as it was.", "In our tests the cohesive energies of 22 transition metals missed by 0.4 eV per atom on average, and a compound carries its elements' errors in proportion.", "The states at the Fermi level are averaged over about 0.1 eV.", "A label such as Ba1 counts that element's sites, in the structure's order.", "The formation energy is relative to bcc Ba, fcc Cu and fcc Al.", "Our list of phases has no other structure of this formula, so none was compared."], "values": {"formation_energy_eV_per_atom": -0.197, "energy_above_hull_meV_per_atom": 89, "cohesive_energy_eV_per_atom": 3.74, "band_gap_eV": 0.0, "states_at_fermi_level_per_eV_per_atom": 0.33, "unenhanced_sommerfeld_coefficient_mJ_per_K2_per_mol_of_atoms": 0.77, "density_g_per_cm3": 4.81, "volume_Å3_per_atom": 17.16, "magnetic_order": "none", "dimensions_of_bonding": 3, "is_polar": false, "nearest_neighbours_Å": {"Cu–Al": 2.45, "Ba–Cu": 3.26, "Ba–Al": 3.32}, "neighbours": {"Ba1": "6 Cu at 3.26 Å and 12 Al (3 at 3.38, 6 at 3.39 and 3 at 3.48 Å)", "Ba2": "9 Al (6 at 3.32 and 3 at 3.53 Å) and 6 Cu at 3.33 Å", "Cu1": "9 Al (3 at 2.46 and 6 at 2.77 Å) [tricapped trigonal prism]", "Cu2": "7 Al at 2.45 to 2.68 Å and 2 Ba at 3.33 Å", "Cu3": "7 Al at 2.49 to 2.66 Å and 2 Ba at 3.26 Å", "Al1": "4 Cu (2 at 2.49, 1 at 2.60 and 1 at 2.67 Å), 5 Al (1 at 2.68, 2 at 2.95 and 2 at 3.25 Å) and 3 Ba (2 at 3.32 and 1 at 3.48 Å)", "Al2": "4 Cu (1 at 2.45, 1 at 2.46 and 2 at 2.53 Å), 7 Al at 2.68 to 3.09 Å and 1 Ba at 3.38 Å", "Al3": "4 Cu (2 at 2.55, 1 at 2.61 and 1 at 2.66 Å), 5 Al (1 at 2.84, 2 at 2.85 and 2 at 2.95 Å) and 3 Ba (2 at 3.39 and 1 at 3.53 Å) [distorted cuboctahedron]", "Al4": "5 Cu (1 at 2.52, 2 at 2.68 and 2 at 2.77 Å) and 9 Al at 2.84 to 3.26 Å"}, "shortest_distances_of_other_pairs_Å": {"Cu–Cu": 3.44}, "lowest_mixture_of_other_formulas": [{"formula": "BaCu2Al5", "space_group": "Immm", "share_of_atoms": 0.571, "formation_energy_eV_per_atom": -0.298, "structure_is_from": "Alexandria"}, {"formula": "CuAl", "space_group": "C2/m", "share_of_atoms": 0.286, "formation_energy_eV_per_atom": -0.238, "structure_is_from": "the Materials Project"}, {"formula": "BaCu2Al3", "space_group": "Cmcm", "share_of_atoms": 0.143, "formation_energy_eV_per_atom": -0.336, "structure_is_from": "OQMD"}], "energy_above_that_mixture_meV_per_atom": 89}, "structure": {"cell": {"a": 10.12, "c": 4.062}, "sites": [["Ba", "1a", 0, 0, 0], ["Ba", "1d", "1/3", "2/3", 0.5], ["Cu", "1e", "2/3", "1/3", 0], ["Cu", "3j", 0.0473, 0.441, 0], ["Cu", "3k", 0.2654, 0.2362, 0.5], ["Al", "3j", 0.1062, 0.722, 0], ["Al", "3j", 0.3861, 0.1908, 0], ["Al", "3k", 0.0349, 0.2837, 0.5], ["Al", "3k", 0.5471, 0.4278, 0.5]], "relaxed_in": "r²SCAN", "before_relaxation": {"source": "a calculated one from the Alexandria database", "space_group": "P-6", "cell": {"a": 10.201, "c": 4.093}, "sites": [["Ba", "1a", 0, 0, 0], ["Ba", "1d", "1/3", "2/3", 0.5], ["Cu", "1e", "2/3", "1/3", 0], ["Cu", "3j", 0.0479, 0.441, 0], ["Cu", "3k", 0.2656, 0.2367, 0.5], ["Al", "3j", 0.1077, 0.7227, 0], ["Al", "3j", 0.3856, 0.1908, 0], ["Al", "3k", 0.035, 0.2827, 0.5], ["Al", "3k", 0.5477, 0.4272, 0.5]]}}, "notes_on_the_results": {"notes": ["No lower state came from starting with parallel spins."]}, "run_times": {"relaxation_and_ground_state": ["The learned potential PET-MAD, first guess at the structure, which DFT may not use (21 atoms): 16 s on 4 vCPUs (AMD EPYC).", "r²SCAN single point, 2 runs (21 atoms): 12 s (144 k-points, light settings) and 30 s (54 k-points, spin-polarised) on 4 vCPUs.", "r²SCAN single point, 3 runs (21 atoms): from 13 s (144 k-points, spin-polarised, light settings) to 24 s (300 k-points) on 16 vCPUs (Intel Xeon), summing to 57 s.", "r²SCAN relaxation, 2 runs (21 atoms): 24 s (144 k-points, 6 steps) and 39 s (300 k-points, 4 steps) on 16 vCPUs (Intel Xeon).", "r²SCAN single point with band energies (21 atoms, 160 k-points, bands at 109 k-points): 23 s on 16 vCPUs (Intel Xeon).", "Together these used 42 vCPU-minutes."]}}